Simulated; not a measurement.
{"formula": "LaPdAl5", "space_group": "P4/mmm", "property": "electric field gradients and quadrupole couplings", "method": {"name": "r²SCAN", "program": "our DFT code", "known_error": "In our tests on 74 crystals, 83 quadrupole couplings of various elements lay typically 10% from the measured ones, and within 25% four times in five, though small ones can be far off."}, "notes": ["The gradients are for atoms at rest. Vzz is the tensor's principal value of largest size. A coupling is the size of eQVzz/h, for the isotope's tabulated quadrupole moment Q (Stone, IAEA, INDC(NDS)-0833, 2021). A site's number counts its element's sites in the structure's order.", "The gradient at Pd is what is left of large parts that cancel. In our repeats of gradients over 0.3 × 10²¹ V/m² that passed our other checks, our DFT code's and VASP's sizes differed by over a quarter at 3 of 36 sites of Pd and 12 of 55 of Pt."], "caution": "Some of these results are doubtful; see the notes after them.", "structure": {"cell": {"a": 4.396, "c": 7.083}, "sites": [["La", "1a", 0, 0, 0], ["Pd", "1b", 0, 0, 0.5], ["Al", "1c", 0.5, 0.5, 0], ["Al", "4i", 0, 0.5, 0.3067]], "relaxed_in": "r²SCAN", "starting_structure": "a calculated one from the Open Quantum Materials Database"}, "values": {"sites": {"La": {"Vzz_1e21_V_per_m2": 1.96, "asymmetry": 0.0, "isotope": "139La", "quadrupole_coupling_size_MHz": 9.75, "highest_NQR_line_MHz": 2.09}, "Pd": {"Vzz_1e21_V_per_m2": -1.78, "asymmetry": 0.0, "isotope": "105Pd", "quadrupole_coupling_size_MHz": 28.4, "highest_NQR_line_MHz": 8.53}, "Al1": {"Vzz_1e21_V_per_m2": 1.53, "asymmetry": 0.0, "Vzz_axis": "along c", "isotope": "27Al", "quadrupole_coupling_size_MHz": 5.42, "highest_NQR_line_MHz": 1.63}, "Al2": {"Vzz_1e21_V_per_m2": 3.72, "asymmetry": 0.26, "Vzz_axis": "at right angles to c", "isotope": "27Al", "quadrupole_coupling_size_MHz": 13.2, "highest_NQR_line_MHz": 3.91}}}, "ground_state": {"method": "r²SCAN", "program": "our DFT code", "energy_above_hull_meV_per_atom": 122, "magnetic_order": "none"}, "notes_on_the_results": {"notes": ["By Löwdin's projections, Al1's p orbital along the axis of Vzz holds 0.65 electrons, and the two across it 0.70 each on average; Al2's p orbital along the axis of Vzz holds 0.53 electrons, and the two across it 0.75 each on average. These counts move charge from anions to cations, so they compare only between sites with like neighbours, and to about 0.03 electron. In our tests such counts followed large changes of a gradient, but not always those of about 10%.", "At La and Pd, a coarser mesh of k-points may change the gradient by up to a quarter, or by 0.04 × 10²¹ V/m² where it is small."]}, "run_times": {"this_property": ["Our DFT code, r²SCAN single point with electric field gradients (7 atoms, 2,704 k-points): 7 s on 16 vCPUs (AMD EPYC).", "Our DFT code, r²SCAN single point with electric field gradients (7 atoms, 1,400 k-points): 8 s on 4 vCPUs (AMD EPYC).", "Our DFT code, r²SCAN single point (7 atoms, 640 k-points): 12 s on 4 vCPUs (AMD EPYC).", "Together these used 3.2 vCPU-minutes."]}}